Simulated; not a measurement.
{"formula": "SrAgSbS3", "space_group": "P2_1/m", "property": "band gap", "method": {"name": "HSE06, without phonons or spin–orbit coupling, but for the values that name the coupling", "program": "dft", "known_error": "In our tests on 80 compounds of Cu or Ag, HSE06 missed the measured gap by 0.35 eV on average, and was usually too narrow."}, "notes": ["The change that spin–orbit coupling makes to the gap is from HSE06 made self-consistent with it.", "Coordinates of k are in the reciprocal axes of the conventional cell."], "structure": {"cell": {"a": 8.255, "b": 4.039, "c": 8.995, "beta": 104.04}, "sites": [["Ag", "2e", 0.0967, 0.25, 0.0898], ["Sr", "2e", 0.2009, 0.25, 0.7484], ["Sb", "2e", 0.6777, 0.25, 0.6469], ["S", "2e", 0.1076, 0.25, 0.384], ["S", "2e", 0.5664, 0.25, 0.3549], ["S", "2e", 0.7541, 0.25, 1.0007]], "relaxed_in": "r²SCAN", "starting_structure": "a calculated one from the Alexandria database"}, "values": {"band_gap_eV": 1.48, "gap_type": "indirect", "valence_top_at": "zone-boundary point k = (0, 0, 0.5)", "conduction_bottom_at": "zone-boundary point k = (0.5, 0, −0.5)", "least_direct_gap_eV": 1.54, "least_direct_gap_at": "zone-boundary point k = (0.5, 0, −0.5)", "band_gap_with_spin_orbit_eV": 1.41, "least_direct_gap_with_spin_orbit_eV": 1.46}, "ground_state": {"method": "r²SCAN", "program": "dft", "energy_above_hull_meV_per_atom": 99, "band_gap_eV": 0.99, "band_gap_with_spin_orbit_eV": 0.92, "magnetic_order": "none"}, "run_times": {"this_property": ["HSE06 single point with band energies, 2 runs (12 atoms): 11 s (12 k-points, bands at 1 k-point) and 34 s (48 k-points, bands at 2 k-points) on 16 vCPUs (AMD EPYC).", "HSE06+SOC single point with band energies (12 atoms, 12 k-points, bands at 1 k-point): 48 s on 16 vCPUs (AMD EPYC).", "Together these used 25 vCPU-minutes."]}}